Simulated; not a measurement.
{"formula": "BaSm2FeS5", "space_group": "I4/mcm", "property": "magnetic ordering temperature, exchange couplings and magnons", "method": {"name": "r²SCAN fit to collinear orders' energies, with a classical Monte Carlo", "program": "Our DFT code and UppASD 6.0.2", "known_error": "On insulators in our tests, it came within a quarter of the measured ordering temperature for 8 of 17, and was mostly too high."}, "notes": ["The couplings are from the energies of collinear orders, with the relaxed crystal held. 11 runs were made, in cells of up to 36 atoms. The k-meshes have 24 to 75 points.", "The Curie–Weiss temperature is much rougher than an ordering temperature, and can have the wrong sign where couplings compete.", "A coupling's neighbours are the number of such pairs that an atom of its first site has, on average.", "With the same couplings, quantum spins S would have mean-field and Curie–Weiss temperatures (S + 1)/S times as large as these classical ones.", "For Cr, Mn, Fe and Ni, r²SCAN's couplings are about 1.2 to 2.2 times too strong (judging by Alaei et al., arXiv:2504.15764). Classical spins order too low, which partly hides that in the temperature.", "The remaining notes are on the crystal's structure and ground state.", "Sm is calculated as trivalent, with its 4f electrons held in the core, so their moment and levels are left out. Its PAW file is pslibrary's, regenerated with an added f projector that was set by agreement with VASP.", "Sm's empty 4f level may really lie below the conduction band, and narrow the gap.", "r²SCAN can choose the wrong magnetic order, or give one to a crystal that really has none."], "caution": "Some of these results are doubtful; see the notes after them.", "values": {"neel_temperature_without_4f_moments_K": null, "mean_field_temperature_without_4f_moments_K": 271, "curie_weiss_temperature_without_4f_moments_K": 271, "model_keeps_the_order": true, "magnon_bandwidth_meV": 70, "mean_spins_with_what_they_induce_μB": {"Fe": 4.0}, "chief_couplings": [{"pair": "Fe–Fe", "distance_Å": 6.73, "neighbours": 2, "J_meV": 35.1}]}, "structure": {"cell": {"a": 7.803, "c": 13.462}, "sites": [["Ba", "4a", 0, 0, 0.25], ["Sm", "8h", 0.1619, 0.6619, 0], ["Fe", "4b", 0, 0.5, 0.25], ["S", "4c", 0, 0, 0], ["S", "16l", 0.1484, 0.6484, 0.3659]], "relaxed_in": "r²SCAN", "starting_structure": "a calculated one from the Materials Project"}, "ground_state": {"method": "r²SCAN", "program": "our DFT code", "energy_above_hull_meV_per_atom": 30, "magnetic_order_without_4f_moments": "antiferromagnetic"}, "notes_on_the_results": {"notes": ["They are fitted to E = −Σ J e·e over pairs of unit vectors, so a positive J favours parallel spins. There are 4 couplings, out to 8.7 Å, which take in those of longer bonds. Of the couplings, 3 are too small to tell from none, and taken as none. The fit misses the energies by 4.0 meV per spin, where those energies span 76 meV per spin. So large a misfit could hide weak couplings that matter, so the results are rough. The 4f spins of Sm are left out, since those electrons are held in the core. So these results are for the other spins alone. In the real crystal the 4f spins couple to those, which can change the order, its temperature and its magnons, most where the other spins' own couplings are weak.", "All of one atom's couplings add up to: Fe +70.2 meV.", "In the model this order is stable against every small turn, so no spiral, canting or other order lies lower.", "In a classical Monte Carlo (UppASD) it orders at 7.2 K, against 271 K in mean field. Its couplings of over a twentieth of the strongest join the spins only into chains. The Monte Carlo's figure then rests on what little holds the order together, and on the shape of the sample that was simulated, so it isn't given as a value. Whether and where the real crystal orders would also depend on quantum fluctuations and on the anisotropy, which is left out.", "The magnons are from linear spin-wave theory without anisotropy, and a softer mode lies below the long waves, so no speed is given for them.", "The remaining notes are on the crystal's structure and ground state.", "Calculated moments can open a gap as narrow as this crystal's in one that is really a metal, as r²SCAN's do in TaSe₂, though a real gap may also be wider."]}, "run_times": {"this_property": ["Our DFT code, r²SCAN single point, 9 runs (36 atoms, spin-polarised): from 18 s (36 k-points) to 87 s (24 k-points) on 16 vCPUs (AMD EPYC), summing to 4.9 min.", "Our DFT code, r²SCAN single point, 2 runs (18 atoms, 75 k-points, spin-polarised): 49 to 80 s each on 4 vCPUs (AMD EPYC).", "UppASD, classical Heisenberg Monte Carlo temperature scan with the model's ground state and spin waves (4 spins and 4 couplings per cell, supercells of some thousands of spins): 19 s on 16 vCPUs (Intel Xeon).", "Together these used 92 vCPU-minutes."]}}